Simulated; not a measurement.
{"property": "hyperfine couplings of a paramagnetic defect, as ESR and ENDOR would see them", "host": "wurtzite GaN", "formula": "GaN", "defect": "Mn on a site of Ga next to an interstitial F", "symbol": "Mn_Ga–F_i", "charge": -1, "spin_S": "2", "method": "Every coupling is calculated by DFT, and not measured, in the plane-wave PAW program VASP 6.6.1 (a patched build), with the tensors as in Szász, Hornos, Marsman and Gali (Phys. Rev. B 88, 075202). Each is under its method's name: the screened hybrid HSE06; DD-PBE0, an unscreened hybrid with a share of 1/ε∞ = 0.184 of exact exchange (with ε∞ from r²SCAN in our DFT code); the meta-GGA r²SCAN; or the GGA PBEsol. With less exact exchange a trapped carrier tends to spread further. The cell has 156 sites, on r²SCAN's lattice from our DFT code, with the Γ point alone, a cutoff of 405 eV and the PAW files F, Ga_d_GW, Mn_pv and N. The starting structure and the spin came from an earlier search over sites, shapes and spins, in r²SCAN and HSE06 in our DFT code. HSE06 relaxed it at that spin, aiming at forces under 0.05 eV/Å. Each method was then made self-consistent at that one structure and spin, from HSE06's orbitals. To show the one k-point's error, which is probably smaller in the hybrids, PBEsol was also run on a 2×2×2 Monkhorst–Pack mesh. The contact term includes VASP's perturbative term for the core's polarisation at F, Mn and N, which VASP finds with a GGA's potential in every method. It leaves out the frozen core's polarisation at Ga. No zero-field splitting is given, since this method can't give one for spins on heavier atoms or on separate anions. The calculation is scalar-relativistic, with no spin–orbit coupling, and so has no g shift and no orbital term. It has no vibrations either. Nuclear spins, moments and abundances are from EasySpin's table, after Stone (IAEA INDC(NDS)-0658 and 0650).", "lab_check": "For transition-metal guests' own nuclei, the method missed its check against 28 measured couplings: HSE06's median error in a coupling's size was 39%, with 8 within 30%. DD-PBE0's was 39%, r²SCAN's 51% and PBEsol's 48%. Even the 16 d³ and d⁵ ions of V to Fe, which have little orbital moment, were all too small in size in HSE06, by 30 to 57%. The 5 d⁷ and d⁸ ions of Co, Ni and Cu, whose orbital term is left out, were all too large, by 15 to 216%. For nuclei other than transition-metal guests' own, the method passed its check against 73 measured couplings of 45 centres: HSE06's median error in a coupling's size was 7%, with 65 within 30%. DD-PBE0's was 7%, r²SCAN's 10% and PBEsol's 19%. HSE06's median error in 16 measured quadrupole couplings' sizes was 8%, and 58 of 71 centres had the point group of their source's model. Signs weren't checked, and many of the measured values were read from abstracts or from others' tables. Another 8 measured centres have no finished calculation.", "known_error": "In tests in HSE06 on a few centres, the largest coupling of the atom with the most spin changed by up to 7% in a cell twice as large (5 centres, in SiC, AlN, Si₃N₄ and HfO₂), by up to 3% with a higher cutoff and finer grids (9 centres), and by under 1% when relaxed further (10). In the first two of those tests, weaker couplings changed by up to 11% and 6%. All of those were at the Γ point. For five more centres in smaller cells of InGaZnO₄, In₂O₃ and ZnO, three of them at a mean-value point, the higher cutoff and finer grids changed none by over 4%. In narrower gaps the spin reaches further, and the errors are larger: for Se⁺ in Si, in PBEsol, 512 sites on a mesh changed the nearest Si's coupling by about 20%, and a weaker one by over a factor of two. Each PAW file was tested on a few small radicals or free ions, against all-electron X2C in PySCF in the same functional, with the coupling's operator by our own code. Each isotope below has VASP's error in a for the worst test with s-like spin, and for the worst with pure p or d spin, whose a comes from polarisation alone, where there was such a test. Those errors are percentages of the all-electron HSE06 value, and a positive one lies on the side away from zero. With p or d spin, much of r²SCAN's and PBEsol's difference from HSE06 in a is this error in the core's treatment, so b and the atoms' spins compare the functionals more fairly. The field gradients weren't tested in that way. Quadrupole couplings of B, Zn, Ga, Ge and In may be somewhat off. Searching 61 defects again, with three times the random moves, found a lower state at 7 of their 183 stable charges (4%).", "definitions": "Couplings are for H = S·A·I, with the state's whole spin S, and include the sign of the isotope's magnetic moment. The isotropic part a is the contact term. The axial part b is half of the dipolar principal value of largest size, so an axial tensor has a + 2b along its axis and a − b across it. At g = 2, 28.0 MHz splits a line by 1 mT. Vzz is the electric field gradient's principal value of largest size, and η is |Vxx − Vyy|/|Vzz|. In the methods other than HSE06, b and Vzz are from the principal values whose axes lie nearest to HSE06's. An atom's spin is the net spin, in electrons, of all the space that is nearer to it than to any other atom, so a vacancy's is shared among its neighbours. The parts by angular momentum are those within its PAW sphere, which misses much of a diffuse orbital and can take in some of a neighbour's. Places are in Å from the defect's middle. They and the axes are in the Cartesian frame of the primitive cell below. A small v is a vacancy.", "notes": ["Spin lies in the d shell of Mn. Except in high-spin d⁵ and octahedral d³, the missing orbital term can change its couplings by up to a factor of three, or even their sign."], "structure_in_HSE06": {"in_words": "One F lies between the sites, with 1 Mn at 1.82 Å, 4 Ga at 2.04 to 2.58 Å and 6 N at 2.30 to 2.46 Å. One Mn lies on a 4-fold site of Ga, with 1 F at 1.82 Å and 4 N at 1.95 to 2.08 Å. Those two atoms are 1.82 Å apart.", "atoms_as_element_x_y_z_spin": ["F 0.73 0.42 0.35 0.01", "Mn -0.73 -0.42 -0.35 3.78", "N -2.32 -1.34 -1.00 -0.01", "Ga 0.82 2.32 -0.38 0.00", "Ga 2.42 -0.45 -0.38 0.00", "N -0.83 1.51 -1.11 0.04", "N 0.89 -1.48 -1.11 0.04", "N -0.86 -0.50 1.73 0.03", "N 2.49 -0.48 1.63 0.00", "N 0.83 2.40 1.63 0.00", "N 2.48 1.43 -1.06 0.00", "Ga 0.82 -1.35 2.22 0.00", "Ga -0.76 1.39 2.22 0.00", "Ga 2.41 1.39 2.21 0.00"]}, "spin_on_all_atoms_by_element": {"HSE06": {"F": 0.01, "Ga": 0.08, "Mn": 3.78, "N": 0.13}, "DD-PBE0": {"F": 0.01, "Ga": 0.09, "Mn": 3.73, "N": 0.17}, "r²SCAN": {"F": 0.01, "Ga": 0.09, "Mn": 3.69, "N": 0.21}, "PBEsol": {"F": 0.02, "Ga": 0.12, "Mn": 3.54, "N": 0.31}, "PBEsol on the mesh": {"F": 0.02, "Ga": 0.13, "Mn": 3.55, "N": 0.31}}, "isotopes": {"⁵⁵Mn": {"I": "5/2", "γ/2π_MHz/T": 10.529, "Q_barn": 0.33, "natural_abundance_percent": 100.0, "tests_on_radicals": {"with pure d spin": {"all_electron_a_in_HSE06_MHz": -291, "VASP's_error_percent": {"HSE06": -9, "r²SCAN": 13, "PBEsol": 0}}}}, "¹⁹F": {"I": "1/2", "γ/2π_MHz/T": 40.078, "natural_abundance_percent": 100.0, "tests_on_radicals": {"with s-like spin": {"all_electron_a_in_HSE06_MHz": 999, "VASP's_error_percent": {"HSE06": -1, "r²SCAN": 7, "PBEsol": 0}}, "with pure p spin": {"all_electron_a_in_HSE06_MHz": 153, "VASP's_error_percent": {"HSE06": 32, "r²SCAN": 205, "PBEsol": 59}}, "VASP's_error_in_b_in_HSE06_percent": 1}}, "⁶⁹Ga": {"I": "3/2", "γ/2π_MHz/T": 10.248, "Q_barn": 0.171, "natural_abundance_percent": 60.108, "tests_on_radicals": {"with s-like spin": {"all_electron_a_in_HSE06_MHz": 1783, "VASP's_error_percent": {"HSE06": -1, "r²SCAN": -3, "PBEsol": 0}}, "with pure p spin": {"all_electron_a_in_HSE06_MHz": -310, "VASP's_error_percent": {"HSE06": 22, "r²SCAN": 31, "PBEsol": 5}}, "VASP's_error_in_b_in_HSE06_percent": -2}}, "¹⁴N": {"I": "1", "γ/2π_MHz/T": 3.078, "Q_barn": 0.02044, "natural_abundance_percent": 99.632, "tests_on_radicals": {"with s-like spin": {"all_electron_a_in_HSE06_MHz": 127, "VASP's_error_percent": {"HSE06": 2, "r²SCAN": 13, "PBEsol": 5}}, "with pure p spin": {"all_electron_a_in_HSE06_MHz": 26.2, "VASP's_error_percent": {"HSE06": 6, "r²SCAN": 67, "PBEsol": 22}}, "VASP's_error_in_b_in_HSE06_percent": 3}}}, "about_the_shells": "No symmetry was imposed on the runs. The approximate point group has those of the crystal's operations that keep the nearby atoms within 0.07 Å (0.2 Å in a flexible network, if its bonds match), and the main spins and their couplings within 15%, in HSE06 or on a mesh if one was run. Spins and tensors are averaged over it, since the supercell and its k-point often have less symmetry than the defect. Where they split like nuclei by more than that, the group found is too low. A shell is the nuclei of one element that lie about as far from the defect's middle and whose principal values match within about 5% of the largest, by symmetry or by chance. Its values are their mean, and its place, neighbours and axis are those of one of them. Only the defect's own atoms, those with the most spin and the most strongly coupled are given, and none that lies nearly as close to the defect's image in the next cell. The values are for one frozen structure, whose spin can be gathered on fewer atoms than ESR finds. A real centre that hops or tunnels between like distortions shows their average, and one on another of the host's sites may differ.", "approximate_point_group": "Cs", "shells": [{"nucleus": "⁵⁵Mn", "count": 1, "role": "the defect's own and the one with the most spin in HSE06", "place_Å": "-0.73 -0.42 -0.35", "neighbours": "1 F at 1.82 Å and 4 N at 1.95 to 2.08 Å", "spin_on_each_atom": {"HSE06": 3.782, "DD-PBE0": 3.731, "r²SCAN": 3.689, "PBEsol": 3.545, "PBEsol on the mesh": 3.546}, "spin_in_its_sphere_in_HSE06": {"s": 0.025, "p": 0.056, "d": 3.627}, "isotropic_a_MHz": {"HSE06": -103, "DD-PBE0": -100, "r²SCAN": -76.4, "PBEsol": -88.3, "PBEsol on the mesh": -88.1}, "core's_part_of_a_in_HSE06_MHz": -236, "axial_b_MHz": {"HSE06": -31.0, "DD-PBE0": -30.6, "r²SCAN": -29.4, "PBEsol": -28.4, "PBEsol on the mesh": -28.3}, "principal_values_in_HSE06_MHz": [-165, -72.7, -70.6], "axis_of_b_in_HSE06": "0.81 0.47 0.35", "quadrupole_coupling_eQVzz/h_MHz": {"HSE06": 24.7, "DD-PBE0": 22.3, "r²SCAN": 18.2, "PBEsol": 15.5, "PBEsol on the mesh": 14.7}, "η_in_HSE06": 0.16}, {"nucleus": "¹⁹F", "count": 1, "role": "the defect's own", "place_Å": "0.73 0.42 0.35", "from_the_nearest_atom_with_the_most_spin_Å": 1.82, "neighbours": "1 Mn at 1.82 Å and 2 Ga at 2.04 Å", "spin_on_each_atom": {"HSE06": 0.008, "DD-PBE0": 0.011, "r²SCAN": 0.012, "PBEsol": 0.021, "PBEsol on the mesh": 0.021}, "spin_in_its_sphere_in_HSE06": {"p": -0.013}, "isotropic_a_MHz": {"HSE06": 3.94, "DD-PBE0": 5.51, "r²SCAN": 8.68, "PBEsol": 6.7, "PBEsol on the mesh": 7.0}, "core's_part_of_a_in_HSE06_MHz": 4.38, "axial_b_MHz": {"HSE06": -10.8, "DD-PBE0": -10.2, "r²SCAN": -9.38, "PBEsol": -9.46, "PBEsol on the mesh": -9.56}, "principal_values_in_HSE06_MHz": [-17.7, 15.0, 14.5], "axis_of_b_in_HSE06": "0.79 0.46 0.41"}, {"nucleus": "⁶⁹Ga", "count": 1, "place_Å": "-2.32 -1.34 -2.96", "from_the_nearest_atom_with_the_most_spin_Å": 3.2, "neighbours": "4 N at 1.94 to 1.96 Å", "spin_on_each_atom": {"HSE06": 0.007, "DD-PBE0": 0.008, "r²SCAN": 0.009, "PBEsol": 0.01, "PBEsol on the mesh": 0.01}, "spin_in_its_sphere_in_HSE06": {"s": 0.004, "p": 0.005}, "isotropic_a_MHz": {"HSE06": 16.8, "DD-PBE0": 17.8, "r²SCAN": 20.6, "PBEsol": 22.6, "PBEsol on the mesh": 22.0}, "axial_b_MHz": {"HSE06": 1.17, "DD-PBE0": 1.21, "r²SCAN": 1.23, "PBEsol": 1.36, "PBEsol on the mesh": 1.37}, "principal_values_in_HSE06_MHz": [19.2, 15.7, 15.6], "axis_of_b_in_HSE06": "0.19 0.11 0.98", "quadrupole_coupling_eQVzz/h_MHz": {"HSE06": -4.06, "DD-PBE0": -4.1, "r²SCAN": -4.12, "PBEsol": -4.24, "PBEsol on the mesh": -4.27}, "η_in_HSE06": 0.64}, {"nucleus": "⁶⁹Ga", "count": 2, "place_Å": "-2.33 -3.18 -0.36", "from_the_nearest_atom_with_the_most_spin_Å": 3.19, "neighbours": "4 N at 1.94 to 1.95 Å", "spin_on_each_atom": {"HSE06": 0.008, "DD-PBE0": 0.009, "r²SCAN": 0.01, "PBEsol": 0.012, "PBEsol on the mesh": 0.013}, "spin_in_its_sphere_in_HSE06": {"s": 0.004, "p": 0.005, "d": 0.001}, "isotropic_a_MHz": {"HSE06": 16.4, "DD-PBE0": 17.3, "r²SCAN": 19.7, "PBEsol": 21.3, "PBEsol on the mesh": 22.5}, "axial_b_MHz": {"HSE06": 1.04, "DD-PBE0": 1.08, "r²SCAN": 1.09, "PBEsol": 1.22, "PBEsol on the mesh": 1.2}, "principal_values_in_HSE06_MHz": [18.5, 15.5, 15.2], "axis_of_b_in_HSE06": "0.16 0.96 -0.25", "quadrupole_coupling_eQVzz/h_MHz": {"HSE06": 2.3, "DD-PBE0": 2.26, "r²SCAN": 2.22, "PBEsol": 2.08, "PBEsol on the mesh": 2.06}, "η_in_HSE06": 0.75}, {"nucleus": "⁶⁹Ga", "count": 2, "place_Å": "0.85 -3.22 -0.39", "from_the_nearest_atom_with_the_most_spin_Å": 3.22, "neighbours": "4 N at 1.89 to 1.96 Å", "spin_on_each_atom": {"HSE06": 0.007, "DD-PBE0": 0.008, "r²SCAN": 0.009, "PBEsol": 0.011, "PBEsol on the mesh": 0.011}, "spin_in_its_sphere_in_HSE06": {"s": 0.002, "p": 0.003, "d": 0.002}, "isotropic_a_MHz": {"HSE06": 9.28, "DD-PBE0": 9.98, "r²SCAN": 11.1, "PBEsol": 13.0, "PBEsol on the mesh": 14.0}, "axial_b_MHz": {"HSE06": 0.68, "DD-PBE0": 0.69, "r²SCAN": 0.68, "PBEsol": 0.75, "PBEsol on the mesh": 0.73}, "principal_values_in_HSE06_MHz": [10.6, 9.08, 8.12], "axis_of_b_in_HSE06": "-0.16 0.96 -0.21", "quadrupole_coupling_eQVzz/h_MHz": {"HSE06": -13.5, "DD-PBE0": -13.4, "r²SCAN": -13.0, "PBEsol": -12.6, "PBEsol on the mesh": -12.6}, "η_in_HSE06": 0.46}, {"nucleus": "⁶⁹Ga", "count": 2, "place_Å": "0.85 -1.38 -3.00", "from_the_nearest_atom_with_the_most_spin_Å": 3.23, "neighbours": "4 N at 1.89 to 1.96 Å", "spin_on_each_atom": {"HSE06": 0.006, "DD-PBE0": 0.006, "r²SCAN": 0.007, "PBEsol": 0.009, "PBEsol on the mesh": 0.009}, "spin_in_its_sphere_in_HSE06": {"s": 0.002, "p": 0.003, "d": 0.002}, "isotropic_a_MHz": {"HSE06": 8.84, "DD-PBE0": 9.47, "r²SCAN": 10.7, "PBEsol": 12.3, "PBEsol on the mesh": 12.7}, "axial_b_MHz": {"HSE06": 0.73, "DD-PBE0": 0.75, "r²SCAN": 0.74, "PBEsol": 0.82, "PBEsol on the mesh": 0.81}, "principal_values_in_HSE06_MHz": [10.3, 8.53, 7.69], "axis_of_b_in_HSE06": "-0.14 0.11 0.98", "quadrupole_coupling_eQVzz/h_MHz": {"HSE06": -11.4, "DD-PBE0": -11.2, "r²SCAN": -10.9, "PBEsol": -10.7, "PBEsol on the mesh": -10.6}, "η_in_HSE06": 0.23}, {"nucleus": "⁶⁹Ga", "count": 2, "place_Å": "2.42 -0.45 -0.38", "from_the_nearest_atom_with_the_most_spin_Å": 3.15, "neighbours": "4 N at 1.96 to 2.01 Å and 1 F at 2.04 Å", "spin_on_each_atom": {"HSE06": 0.004, "DD-PBE0": 0.004, "r²SCAN": 0.005, "PBEsol": 0.006, "PBEsol on the mesh": 0.006}, "spin_in_its_sphere_in_HSE06": {"s": 0.001, "p": 0.003}, "isotropic_a_MHz": {"HSE06": 5.02, "DD-PBE0": 5.38, "r²SCAN": 6.31, "PBEsol": 7.4, "PBEsol on the mesh": 7.84}, "axial_b_MHz": {"HSE06": 0.94, "DD-PBE0": 0.96, "r²SCAN": 0.95, "PBEsol": 1.04, "PBEsol on the mesh": 1.02}, "principal_values_in_HSE06_MHz": [6.9, 4.1, 4.07], "axis_of_b_in_HSE06": "0.99 0.09 0.07", "quadrupole_coupling_eQVzz/h_MHz": {"HSE06": 6.72, "DD-PBE0": 6.7, "r²SCAN": 6.47, "PBEsol": 6.61, "PBEsol on the mesh": 6.72}, "η_in_HSE06": 0.22}, {"nucleus": "¹⁴N", "count": 1, "place_Å": "-2.32 -1.34 -1.00", "from_the_nearest_atom_with_the_most_spin_Å": 1.95, "neighbours": "1 Mn at 1.95 Å and 3 Ga at 1.95 to 1.96 Å", "spin_on_each_atom": {"HSE06": -0.014, "DD-PBE0": -0.004, "r²SCAN": 0.0, "PBEsol": 0.026, "PBEsol on the mesh": 0.024}, "spin_in_its_sphere_in_HSE06": {"s": -0.005, "p": -0.027}, "isotropic_a_MHz": {"HSE06": -3.35, "DD-PBE0": -3.05, "r²SCAN": -2.09, "PBEsol": -2.55, "PBEsol on the mesh": -2.57}, "core's_part_of_a_in_HSE06_MHz": 0.41, "axial_b_MHz": {"HSE06": -0.73, "DD-PBE0": -0.69, "r²SCAN": -0.69, "PBEsol": -0.57, "PBEsol on the mesh": -0.56}, "principal_values_in_HSE06_MHz": [-4.82, -2.7, -2.54], "axis_of_b_in_HSE06": "0.83 0.48 0.29", "quadrupole_coupling_eQVzz/h_MHz": {"HSE06": -0.32, "DD-PBE0": -0.35, "r²SCAN": -0.35, "PBEsol": -0.45, "PBEsol on the mesh": -0.47}, "η_in_HSE06": 0.26}], "agreement_between_methods": {"about": "Each is against HSE06. The overlap is 1 − Σ|s − s′|/Σ(|s| + |s′|) over all atoms, and is 1 where their spins are the same. The counts and the mean are over the shells above that have a principal value of 5 MHz or more in HSE06, and the mean is of the changes' sizes, in the principal value whose axis lies nearest to that of HSE06's largest.", "DD-PBE0": {"overlap_of_the_atoms'_spins": 0.99, "shells_with_the_same_sign_of_a": "7 of 7", "same_strongest_shell": true, "mean_change_in_the_largest_principal_value_percent": 7}, "r²SCAN": {"overlap_of_the_atoms'_spins": 0.98, "shells_with_the_same_sign_of_a": "7 of 7", "same_strongest_shell": true, "mean_change_in_the_largest_principal_value_percent": 22}, "PBEsol": {"overlap_of_the_atoms'_spins": 0.94, "shells_with_the_same_sign_of_a": "7 of 7", "same_strongest_shell": true, "mean_change_in_the_largest_principal_value_percent": 30}}, "host_crystal": {"space_group": "P6_3mc", "primitive_cell_Å": ["3.1839 0.0000 0.0000", "-1.5920 2.7574 0.0000", "0.0000 0.0000 5.1846"], "supercell_matrix": [[3, -1, 1], [-2, -3, 2], [1, -2, -2]], "nearest_image_Å": 12.6}, "run_times": ["a rough start in PBEsol or PBEsol+U, an HSE06 relaxation, and the couplings in HSE06 and then in the three other methods, and in PBEsol on a mesh, in VASP (157 atoms): 9,876 s on 32 vCPUs (Intel Xeon)."]}